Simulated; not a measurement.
{"formula": "Na2Li2TcO4", "space_group": "C2/m", "property": "effective masses", "method": {"name": "r²SCAN without spin–orbit coupling or phonons, as the bare bands' conductivity masses, averaged over each edge's carriers at 300 K", "program": "The DFT code and BoltzTraP2 26.3.1"}, "notes": ["A carrier's mass is the harmonic mean over directions.", "The distance to the next band is the least at one k-point, among the states within 0.1 eV of the edge.", "The masses are averaged over magnetic domains.", "The moments are held in their order, which a real crystal may have lost at 300 K. Another order, even of nearly the same energy, can halve or double a heavy mass.", "Values are capped at 50 mₑ. A heavier mass is only rough, and the interpolation's noise can make it far too light.", "The magnetic cell is 4 times as large as the crystal's primitive cell. That folds the bands, so the next band can be the same one, brought from another wavevector.", "The remaining notes are on the crystal's structure and ground state.", "r²SCAN can choose the wrong magnetic order, or give one to a crystal that really has none."], "caution": "Some of these results are doubtful; see the notes after them.", "structure": {"cell": {"a": 10.764, "b": 3.109, "c": 7.689, "beta": 128.35}, "sites": [["Na", "4i", 0.1736, 0, 0.7853], ["Li", "4i", 0.3441, 0, 0.6213], ["Tc", "2a", 0, 0, 0], ["O", "4i", 0.2154, 0, 0.3022], ["O", "4i", 0.4376, 0, 0.111]], "relaxed_in": "r²SCAN", "starting_structure": "a calculated one from the Alexandria database"}, "values": {"electron_mass_mₑ": 33, "electron_masses_by_direction_mₑ": {"along a": 18, "along b": 35, "normal to the ab plane": "over 50"}, "electron_density_of_states_mass_mₑ": 15, "effective_density_of_conduction_states_at_300_K_per_cm3": 1.5e+21, "distance_to_the_next_conduction_band_of_its_spin_eV": 0.23, "hole_mass_mₑ": 30, "hole_masses_by_direction_mₑ": {"at 18° from [101]": 12, "at 6° from [10−1]": "over 50", "along b": "over 50"}, "hole_density_of_states_mass_mₑ": 21, "effective_density_of_valence_states_at_300_K_per_cm3": 2.4e+21, "distance_to_the_next_valence_band_of_its_spin_eV": 0.01}, "ground_state": {"method": "r²SCAN", "program": "dft", "energy_above_hull_meV_per_atom": 21, "magnetic_order": "antiferromagnetic"}, "notes_on_the_results": {"notes": ["Electrons: 17.6 mₑ along a, 34.9 along b and 220 normal to the ab plane, with a harmonic mean of 33.3. Their density-of-states mass, with all bands and valleys, is 15.4 mₑ. At the edge's own wavevector, the next band of its spin lies 0.29 eV higher. Among the states within 0.1 eV of the edge, that vertical distance falls to about 0.23 eV.", "Holes: 12.3 mₑ at 18° from [101], 69 at 6° from [10−1] and 210 along b, with a harmonic mean of 29.9. Their density-of-states mass, with all bands and valleys, is 20.7 mₑ. At the edge's own wavevector, the next band of its spin lies 0.04 eV lower. Among the states within 0.1 eV of the edge, that vertical distance falls to about 0.01 eV.", "The gap of these bands, 1.68 eV, is well under HSE06's, 3.05, so their edges may be other states than the real ones, or have other shapes.", "The remaining notes are on the crystal's structure and ground state.", "In its magnetic order, a distortion shifts atoms by up to 0.03 Å, which is averaged out in the structure that is given.", "Without a U, the gap in r²SCAN of a compound with moments on an open d shell can be several times too narrow."], "on_the_method": {"known_error": "We have no test on magnets or on bands as narrow as its electrons' and holes', whose masses depend strongly on the functional, and whose real carriers often hop as small polarons."}}, "run_times": {"this_property": ["r²SCAN single point with band energies, 5 runs (36 atoms, 120 k-points, spin-polarised): from 52 s (bands at 1 k-point) to 3.7 min (bands at 308 k-points) on 16 vCPUs, summing to 9.8 min.", "BoltzTraP2, band interpolation and Boltzmann transport (36 atoms, 16 bands, 342 irreducible k-points): 5 s on 4 vCPUs (AMD EPYC).", "Together these used 2.6 vCPU-hours."]}}